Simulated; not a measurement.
{"material": "amorphous SiO₂/largely crystalline HfO₂ with an oxide layer of 50% Yb and 50% Zr, at 3.6×10¹⁴ cations/cm²", "family": "thinner and thicker dipole layers between amorphous silica and largely crystalline hafnia", "design": {"dopant": "Zr", "codopant": "Yb", "share": 50, "cations": 4}, "added_cations_1e14_per_cm2": {"Yb": 1.81, "Zr": 1.81}, "method": "Learned potentials made this structure. NEP89 quenched the two films, and PET-MAD relaxed them, and then, with every mass set to 25 u, melted the middle of the stack at 5000 K, held it at 3200 K for 4.5 ps, cooled it to 1400 K in 9 ps and then to 100 K, and relaxed it. r²SCAN in VASP at 420 eV (PAW, Γ point, dipole correction) then relaxed it for up to 12 steps, towards 0.12 eV/Å. Atoms tagged 0 stayed where the potentials put them, and those tagged 2 moved as one body. A threshold shift is the vacuum step of a blank, which is the same stack with a layer of HfO₂, less this stack's. The learned potential is poor for open 4f shells, so it melted Lu in place of Yb, and only the DFT relaxation tells the two apart. There Yb is trivalent, with its 4f electrons held in the core, so their levels are left out of the gap. Our DFT code has no PAW file of Eu, Gd or Yb with 4f in the core, so VASP calculated these cells. The undoped ones are our DFT code's. The blank's layer has as many cations as this one. What HSE06 adds to the blank is taken from a blank with eight. No cell was tested for whether bonds still join the silica to the hafnia.", "check_against_measurements": "At this dose the method failed its check. With La, Al and Y, mean shifts from the blank were 0.165 V off, where predicting no shift gives 0.166, though the three came out in the measured order. From the stack with no layer, which wasn't the check's zero, they were 0.05 V off. The measured values were interpolated or scaled from other doses, and the other elements and quantities are unchecked at this one. No measured shift was compared for Yb. No measured shift was compared for Zr.", "limits": "There is no silicon channel, gate metal or fixed charge, and the layer was put at the interface by hand. The potentials have no explicit long-range electrostatics. PET-MAD's energies favour large dipoles more than r²SCAN's do, so it probably exaggerates differences between layers. The slab's free faces can set its gap. The melt's height is fixed by an assumed volume for each oxide, which the added thickness mostly repeats.", "note": "This is one small glass. Its step scatters from glass to glass by 0.6 to 1.2 V, depending on the layer, so only the mean of many is a prediction. A state's shares are of its weight inside VASP's PAW spheres, and another division would give other shares.", "zero_of_the_shifts": "The blank only adds HfO₂ to HfO₂, which should shift nothing, yet its vacuum step lies 0.21 ± 0.05 V from that of the stack with no layer, for an unknown cause. So the zero of these shifts is unsure by about that much, and those from the blank were mostly more negative than the measured ones. This layer's mean shift is negative from the blank and positive from the stack with no layer, so the calculation doesn't show which way it moves a threshold.", "threshold_shift_of_all_cells_V": {"mean": -0.121, "standard_error": 0.069, "cells": 128, "mean_from_the_stack_with_no_layer": 0.092}, "r2SCAN": {"vacuum_step_hafnia_less_silica_eV": -2.561, "slab_gap_eV": 3.446, "highest_filled_state_shares": {"O": 0.95, "Si": 0.0, "Hf": 0.0, "Yb": 0.05, "Zr": 0.0}, "lowest_empty_state_shares": {"O": 0.15, "Si": 0.0, "Hf": 0.85, "Yb": 0.0, "Zr": 0.0}, "threshold_shift_V": 0.683, "largest_force_left_eV_per_angstrom": 0.253, "dopants": {"Yb": {"effective_coordination_number": 4.34, "oxygen_bond_angstrom": 2.169, "share_of_its_oxygens_on_Si": 0.56, "share_of_its_oxygens_on_Hf": 0.44}, "Zr": {"effective_coordination_number": 5.25, "oxygen_bond_angstrom": 2.064, "share_of_its_oxygens_on_Si": 0.3, "share_of_its_oxygens_on_Hf": 0.6}}, "Si_O_Si_bridges": 41, "oxygens_on_one_Si": 15, "O_O_bonds": 0}, "structure_from_the_learned_potentials": {"cell_angstrom": [10.5, 10.5, 28.0], "elements": "O Si Si O O Si Si O O Si O O O O O O Si Si O O O O O Si O O O O O Si O O Si Si Si O O O O O Si O Si O O Si O Si O O O O O O Si Si Si O Si O Si O O O O O Si Si Si O O O O O Hf O O O O O Hf O Hf O Hf O O O O Hf O O O O O Hf O Hf Hf O Hf O O Hf Hf O O O O Hf O O Hf O O Hf Hf O Hf Hf O Hf Hf O O O Hf O O O O Hf O Hf O O Hf Hf O O O O O O O Yb O O O O Yb O O Zr Zr", "tags": "10001001011011011111001100001111101001110010110010011001110010110010011122221221212122121122222112222121121211221221121211111121211221122211111111111111111", "positions_angstrom": [[0.536, 3.47, 10.462], [0.858, 0.258, 6.594], [0.683, 7.931, 6.247], [0.767, 7.976, 7.877], [6.108, 1.288, 14.152], [5.648, 7.048, 6.501], [1.409, 3.101, 6.66], [9.527, 5.316, 14.761], [6.904, 7.275, 5.449], [9.845, 3.7, 14.442], [1.454, 0.032, 13.785], [8.52, 2.298, 8.122], [4.447, 5.149, 11.821], [8.571, 3.084, 15.247], [2.857, 6.079, 7.966], [2.073, 1.291, 10.67], [2.402, 9.837, 14.961], [3.037, 4.614, 11.238], [8.749, 7.754, 11.091], [2.136, 8.368, 9.739], [10.346, 3.455, 6.401], [1.143, 9.414, 5.713], [7.642, 9.54, 15.706], [9.157, 9.289, 11.102], [4.306, 6.373, 5.845], [8.108, 4.556, 6.9], [7.948, 8.412, 7.534], [8.141, 2.042, 5.649], [7.874, 10.252, 11.328], [7.63, 2.585, 9.454], [9.174, 5.226, 11.418], [2.21, 5.87, 10.585], [5.124, 6.596, 11.407], [8.178, 8.204, 5.913], [6.393, 0.094, 10.651], [1.36, 10.481, 8.117], [1.685, 6.778, 5.719], [2.383, 3.782, 12.463], [6.302, 9.405, 9.52], [2.106, 10.462, 16.404], [8.206, 0.493, 6.202], [6.148, 6.028, 7.649], [9.723, 3.699, 11.346], [6.993, 0.261, 7.297], [9.931, 3.316, 12.897], [10.37, 10.084, 13.767], [1.627, 2.932, 8.247], [8.802, 3.104, 6.726], [10.077, 9.574, 9.795], [5.395, 8.51, 7.23], [6.852, 3.969, 9.152], [8.572, 2.74, 10.753], [4.408, 7.064, 9.999], [9.749, 0.4, 6.717], [2.838, 5.842, 6.372], [1.834, 2.653, 9.84], [8.222, 6.311, 10.694], [6.682, 6.255, 11.136], [6.639, 9.308, 7.966], [1.596, 1.596, 6.026], [8.997, 8.893, 16.428], [2.412, 4.269, 6.087], [5.106, 0.24, 11.565], [6.563, 1.463, 9.799], [9.667, 7.594, 5.723], [8.064, 9.692, 5.208], [2.864, 6.886, 9.468], [0.899, 9.18, 8.968], [7.376, 5.182, 8.218], [8.382, 6.077, 9.099], [10.175, 9.402, 12.347], [3.224, 3.508, 10.088], [4.614, 6.546, 20.981], [4.284, 8.295, 22.792], [3.135, 10.046, 22.366], [7.093, 4.796, 22.746], [1.8, 5.89, 14.062], [9.537, 8.299, 22.789], [7.135, 10.049, 20.786], [8.611, 4.1, 17.933], [0.472, 1.296, 21.259], [6.622, 1.53, 16.679], [5.728, 4.795, 21.267], [0.425, 8.393, 19.148], [3.138, 3.045, 22.363], [1.84, 4.801, 22.742], [3.185, 5.217, 18.313], [7.141, 6.54, 20.784], [2.867, 0.969, 18.818], [8.849, 10.333, 19.064], [4.611, 3.046, 20.973], [4.61, 10.049, 20.981], [9.862, 6.549, 20.976], [1.839, 1.296, 22.732], [9.536, 4.801, 22.792], [6.674, 2.829, 18.226], [5.601, 8.512, 19.053], [8.391, 6.546, 22.369], [5.726, 1.298, 21.271], [9.534, 1.292, 22.787], [8.39, 3.047, 22.374], [1.13, 6.532, 16.834], [1.886, 3.05, 20.78], [4.944, 5.328, 17.098], [0.45, 6.924, 15.1], [7.142, 3.046, 20.788], [8.38, 1.692, 18.72], [9.862, 3.05, 20.984], [5.603, 1.28, 19.191], [3.088, 3.058, 18.645], [9.856, 10.046, 20.971], [7.095, 8.296, 22.738], [7.75, 1.165, 15.084], [1.886, 10.043, 20.779], [1.89, 6.546, 20.779], [10.182, 3.121, 18.698], [4.37, 10.122, 18.806], [4.28, 1.3, 22.792], [6.199, 8.394, 17.133], [3.138, 6.545, 22.367], [1.378, 2.949, 17.759], [8.14, 5.238, 16.415], [1.796, 6.689, 18.646], [6.461, 4.137, 16.438], [0.477, 4.922, 19.212], [4.97, 10.054, 16.926], [0.477, 4.8, 21.265], [4.859, 7.508, 12.694], [1.843, 8.298, 22.736], [0.74, 3.371, 15.154], [2.862, 8.624, 18.502], [8.389, 10.045, 22.368], [7.092, 1.3, 22.747], [1.397, 10.055, 18.249], [2.108, 8.255, 14.881], [4.282, 4.792, 22.786], [0.476, 8.3, 21.261], [5.724, 8.297, 21.267], [6.784, 6.439, 17.27], [0.194, 1.039, 19.198], [4.251, 2.773, 17.094], [5.572, 4.377, 18.964], [8.047, 8.865, 17.995], [10.097, 8.919, 14.934], [4.684, 7.277, 16.316], [3.761, 6.975, 14.38], [3.998, 4.99, 15.308], [3.499, 2.166, 14.255], [3.882, 10.137, 14.412], [9.963, 10.018, 17.242], [3.339, 0.952, 12.361], [9.1, 7.245, 16.317], [9.397, 0.778, 14.052], [4.732, 1.254, 15.596], [2.502, 3.924, 14.429]]}, "structure_after_r2SCAN": {"cell_angstrom": [10.5, 10.5, 28.0], "elements": "O Si Si O O Si Si O O Si O O O O O O Si Si O O O O O Si O O O O O Si O O Si Si Si O O O O O Si O Si O O Si O Si O O O O O O Si Si Si O Si O Si O O O O O Si Si Si O O O O O Hf O O O O O Hf O Hf O Hf O O O O Hf O O O O O Hf O Hf Hf O Hf O O Hf Hf O O O O Hf O O Hf O O Hf Hf O Hf Hf O Hf Hf O O O Hf O O O O Hf O Hf O O Hf Hf O O O O O O O Yb O O O O Yb O O Zr Zr", "tags": "10001001011011011111001100001111101001110010110010011001110010110010011122221221212122121122222112222121121211221221121211111121211221122211111111111111111", "positions_angstrom": [[0.662, 3.504, 10.515], [0.858, 0.258, 6.594], [0.683, 7.931, 6.247], [0.767, 7.976, 7.877], [6.566, 1.368, 14.174], [5.648, 7.048, 6.501], [1.409, 3.101, 6.66], [9.959, 5.366, 14.828], [6.904, 7.275, 5.449], [10.2, 3.746, 14.456], [1.8, 0.045, 13.706], [8.52, 2.298, 8.122], [4.547, 5.227, 11.795], [8.989, 3.162, 15.383], [2.857, 6.079, 7.966], [2.183, 1.327, 10.638], [2.759, 9.909, 14.928], [3.157, 4.629, 11.212], [8.873, 7.77, 11.118], [2.134, 8.355, 9.738], [10.346, 3.455, 6.401], [1.143, 9.414, 5.713], [8.037, 9.613, 15.712], [9.246, 9.316, 11.151], [4.306, 6.373, 5.845], [8.108, 4.556, 6.9], [7.948, 8.412, 7.534], [8.141, 2.042, 5.649], [7.941, 10.239, 11.392], [7.677, 2.61, 9.472], [9.28, 5.275, 11.372], [2.282, 5.868, 10.598], [5.228, 6.66, 11.321], [8.178, 8.204, 5.913], [6.481, 0.088, 10.685], [1.36, 10.481, 8.117], [1.685, 6.778, 5.719], [2.618, 3.721, 12.456], [6.369, 9.416, 9.539], [2.402, 10.519, 16.365], [8.206, 0.493, 6.202], [6.148, 6.028, 7.649], [9.817, 3.749, 11.342], [6.993, 0.261, 7.297], [10.017, 3.401, 12.908], [10.69, 10.147, 13.756], [1.627, 2.932, 8.247], [8.802, 3.104, 6.726], [10.108, 9.617, 9.814], [5.395, 8.51, 7.23], [6.852, 3.969, 9.152], [8.663, 2.801, 10.739], [4.442, 7.096, 9.949], [9.749, 0.4, 6.717], [2.838, 5.842, 6.372], [1.915, 2.686, 9.817], [8.326, 6.352, 10.644], [6.771, 6.286, 11.034], [6.639, 9.308, 7.966], [1.596, 1.596, 6.026], [9.391, 8.96, 16.44], [2.412, 4.269, 6.087], [5.193, 0.25, 11.604], [6.648, 1.472, 9.867], [9.667, 7.594, 5.723], [8.064, 9.692, 5.208], [2.886, 6.892, 9.451], [0.899, 9.18, 8.968], [7.376, 5.182, 8.218], [8.435, 6.076, 9.052], [10.304, 9.485, 12.367], [3.318, 3.542, 10.034], [5.024, 6.652, 20.948], [4.694, 8.401, 22.758], [3.545, 10.152, 22.332], [7.502, 4.902, 22.712], [2.178, 5.943, 14.072], [9.947, 8.404, 22.756], [7.545, 10.155, 20.753], [8.998, 4.214, 17.984], [0.881, 1.402, 21.226], [7.01, 1.627, 16.715], [6.138, 4.901, 21.234], [0.823, 8.51, 19.137], [3.548, 3.151, 22.33], [2.25, 4.907, 22.708], [3.593, 5.311, 18.296], [7.551, 6.646, 20.751], [3.264, 1.06, 18.764], [9.265, 10.412, 19.047], [5.021, 3.152, 20.939], [5.02, 10.154, 20.948], [10.272, 6.655, 20.943], [2.249, 1.402, 22.698], [9.946, 4.907, 22.759], [7.103, 2.935, 18.237], [5.988, 8.614, 19.034], [8.801, 6.652, 22.336], [6.136, 1.404, 21.237], [9.944, 1.398, 22.754], [8.799, 3.153, 22.341], [1.569, 6.654, 16.83], [2.296, 3.156, 20.746], [5.346, 5.417, 17.068], [0.837, 7.001, 15.108], [7.551, 3.152, 20.754], [8.789, 1.77, 18.727], [10.272, 3.156, 20.95], [5.988, 1.397, 19.178], [3.46, 3.15, 18.585], [10.266, 10.152, 20.938], [7.505, 8.401, 22.704], [8.166, 1.255, 15.165], [2.296, 10.149, 20.745], [2.3, 6.651, 20.746], [10.579, 3.214, 18.681], [4.784, 10.238, 18.788], [4.69, 1.406, 22.758], [6.582, 8.489, 17.118], [3.548, 6.651, 22.334], [1.748, 3.049, 17.71], [8.536, 5.313, 16.438], [2.244, 6.807, 18.621], [6.863, 4.219, 16.462], [0.897, 4.996, 19.2], [5.376, 10.151, 16.924], [0.887, 4.906, 21.231], [5.072, 7.599, 12.608], [2.252, 8.404, 22.703], [1.136, 3.342, 15.032], [3.256, 8.726, 18.482], [8.799, 10.151, 22.334], [7.502, 1.406, 22.713], [1.802, 10.158, 18.224], [2.467, 8.325, 14.844], [4.692, 4.898, 22.753], [0.885, 8.405, 21.228], [6.134, 8.403, 21.234], [7.173, 6.537, 17.215], [0.606, 1.138, 19.179], [4.599, 2.88, 17.044], [5.986, 4.472, 18.95], [8.43, 8.951, 18.001], [10.476, 8.984, 14.938], [5.077, 7.372, 16.301], [4.122, 7.05, 14.366], [4.414, 5.077, 15.287], [3.91, 2.264, 14.22], [4.244, 10.237, 14.448], [10.343, 10.105, 17.246], [3.484, 1.15, 12.304], [9.53, 7.312, 16.349], [9.826, 0.894, 14.152], [5.136, 1.34, 15.546], [2.896, 3.991, 14.413]]}, "run_times": ["melt and quench of 2 cells with the learned potential PET-MAD, 64 runs (155 atoms): 2,494 to 3,785 s each on 4 vCPUs (AMD EPYC, Intel Xeon).", "r²SCAN relaxation in VASP, 128 runs (155 atoms): 905 to 5,719 s each on 16 vCPUs (AMD EPYC, Intel Xeon).", "HSE06 single point in VASP, 4 runs (155 atoms): 1,157 to 1,692 s each on 16 vCPUs (AMD EPYC, Intel Xeon)."]}